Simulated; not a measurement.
{"formula": "Cs2NaEuF6", "space_group": "Fm-3m", "property": "magnetic ordering temperature, exchange couplings and magnons", "method": {"name": "r²SCAN+U (U = 5.4 eV on Eu) linear response, with a classical Monte Carlo", "program": "The DFT code and UppASD 6.0.2", "known_error": "Our tests had too few crystals with such spins to give its error."}, "notes": ["These values belong to the calculated collinear order, which may well not be the real one, and another order would have others.", "The spins are turned slightly, with all the electrons free to relax, and the energy is mapped on E = −Σ J e·e over pairs of unit vectors, so a positive J favours parallel spins.", "The response is on a k-mesh of 98 points, with 112 empty bands and a smearing of 0.05 eV.", "The remaining notes are on the crystal's structure and ground state.", "r²SCAN puts Eu's filled 4f levels too high, which narrows the gap of a compound of divalent Eu or closes it, and its volume can be 5% too small. It also binds trivalent Eu too weakly, by about 0.6 eV for each Eu atom beyond its usual error, in our test against measurement.", "Beside the open 4f shell of trivalent Ce, Eu or Yb, the gap in r²SCAN usually opens at the 4f levels, and was 4 to 8 times too narrow in our tests on five oxides.", "r²SCAN can choose the wrong magnetic order, or give one to a crystal that really has none."], "caution": "Some of these results are doubtful; see the notes after them.", "structure": {"cell": {"a": 9.102}, "sites": [["Cs", "8c", 0.25, 0.25, 0.25], ["Na", "4a", 0, 0, 0], ["Eu", "4b", 0.5, 0.5, 0.5], ["F", "24e", 0.2552, 0, 0]], "relaxed_in": "r²SCAN", "starting_structure": "a calculated one from the Alexandria database"}, "values": {"curie_temperature_K": null}, "ground_state": {"method": "r²SCAN", "program": "dft", "energy_above_hull_meV_per_atom": 0, "magnetic_order": "ferromagnetic", "kind_of_order_is_decided_in_this_method": false}, "notes_on_the_results": {"notes": ["In this calculation it is an insulator. Its spins are Eu 5.99 μB, with what they induce around them.", "No coupling reaches 0.01 meV, so its spins are as good as free, and there are no values.", "In our tests this response put near neighbours' couplings up to about 4 meV too far in favour of the order that it started from. With couplings as weak as these, that can decide whether the order is stable, and raise its temperature and its magnons' energies and speeds.", "The remaining notes are on the crystal's structure and ground state.", "Its Eu has a moment of about 6 μB, which marks it as trivalent, or nearly so. The real trivalent ion has no moment in its ground state, since its orbital moment, which is left out here, cancels its spin. r²SCAN also puts its one empty majority-spin 4f level at or just above the Fermi level, which closes any real gap or makes it far too narrow.", "The magnetic order is undecided, since the lowest states are too close to rank with confidence.", "A distortion to a lower symmetry strains the crystal by up to 0.5% and shifts atoms by up to 0.02 Å, which is averaged out in the structure that is given."]}, "run_times": {"this_property": ["r²SCAN+U single point (10 atoms, 108 k-points, spin-polarised, light settings): 20 s on 4 vCPUs (Intel Xeon).", "r²SCAN+U single point with exchange couplings (10 atoms, 98 k-points, spin-polarised): 79 s on 16 vCPUs (Intel Xeon).", "Together these used 22 vCPU-minutes."]}}